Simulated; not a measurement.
{"formula": "SrRh2Sb2", "space_group": "I4/mmm", "property": "Bader charges", "method": {"name": "r²SCAN, with Bader's analysis of the density", "program": "our DFT code", "known_error": "In our tests on over 100 crystals, our DFT code's and VASP's mean charges of an element differed by 0.01 e in the median, and by about 0.3 e at most, in perchlorates, where our DFT code's match a calculation with all the electrons."}, "notes": ["A Bader charge is not an oxidation state: in a salt it's usually smaller, and in an alloy it also counts how the atoms share the space.", "Our own script averages the atoms' charges, and gives any maximum of the density on a bond between two like atoms of a non-metal or metalloid to those atoms.", "Electrons between the atoms, as in an electride, count as an atom's unless the density has a maximum there.", "The values leave out spin–orbit coupling.", "The remaining notes are on the crystal's structure and ground state.", "The magnetic orders were compared without spin–orbit coupling, which is strong on Rh, and can change which is lowest."], "caution": "The crystal's structure or ground state is in some doubt; see the notes after the results.", "values": {"mean_charges_e": {"Sr": 1.43, "Rh": -0.62, "Sb": -0.1}, "mean_basin_volumes_Å3": {"Sr": 19.4, "Rh": 21.5, "Sb": 25.9}}, "structure": {"cell": {"a": 4.49, "c": 11.337}, "sites": [["Sr", "2a", 0, 0, 0], ["Rh", "4d", 0, 0.5, 0.25], ["Sb", "4e", 0, 0, 0.3663]], "relaxed_in": "r²SCAN", "starting_structure": "a calculated one from the Alexandria database"}, "ground_state": {"method": "r²SCAN", "program": "our DFT code", "energy_above_hull_meV_per_atom": 43, "magnetic_order": "ferromagnetic", "kind_of_order_is_decided_in_this_method": false}, "notes_on_the_results": {"notes": ["The remaining notes are on the crystal's structure and ground state.", "The crystal lies 43 meV per atom above another structure of this formula, one from OQMD in space group P4/nmm.", "The magnetic order is undecided, since the lowest states are too close to rank with confidence. DFT often gives a metal weak moments that the real one lacks, so this one's may not be real."]}, "run_times": {"this_property": ["Our DFT code, r²SCAN single point with Bader charges (5 atoms, 864 k-points, spin-polarised): 30 s on 4 vCPUs (AMD EPYC)."]}}